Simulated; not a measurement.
{"formula": "Ba2Ag3Ga5", "space_group": "P-4m2", "property": "relaxed structure and formation energy", "method": {"name": "r²SCAN", "program": "dft", "known_error": "On alloys and other crystals with few anions or none in our tests, it missed measured formation enthalpies by 0.05 eV per atom and volumes by 1.5% on average. Its competing phases and elements may have used any of our builds. Put on one zero, their energies agreed within 0.13 meV per atom in nine of ten, but about one magnetic run in fifty ended in another state."}, "notes": ["A learned potential took the relaxation's first steps, and DFT finished it. No distortion of lower symmetry was looked for, except any that an order of spins or orbitals brings, so the crystal may be unstable against one.", "The hull is built from a list of measured and predicted phases of these elements, in the same method. Most of those were relaxed by a learned potential and then loosely by DFT, which in a few left the potential's cell as it was.", "In our tests the cohesive energies of 22 transition metals missed by 0.4 eV per atom on average, and a compound carries its elements' errors in proportion.", "The states at the Fermi level are averaged over about 0.1 eV.", "A label such as Ag1 counts that element's sites, in the structure's order.", "The formation energy is relative to bcc Ba, fcc Ag and α-Ga."], "values": {"formation_energy_eV_per_atom": -0.359, "energy_above_hull_meV_per_atom": 34, "cohesive_energy_eV_per_atom": 3.05, "band_gap_eV": 0.0, "states_at_fermi_level_per_eV_per_atom": 0.41, "unenhanced_sommerfeld_coefficient_mJ_per_K2_per_mol_of_atoms": 0.98, "density_g_per_cm3": 6.76, "volume_Å3_per_atom": 23.26, "magnetic_order": "none", "dimensions_of_bonding": 3, "is_polar": false, "nearest_neighbours_Å": {"Ag–Ga": 2.66, "Ga–Ga": 2.68, "Ag–Ag": 2.74, "Ba–Ga": 3.49}, "neighbours": {"Ba": "10 Ga (4 at 3.49, 4 at 3.55 and 2 at 3.66 Å) and 6 Ag (4 at 3.50 and 2 at 3.66 Å)", "Ag1": "4 Ag at 2.74 Å, 4 Ga at 3.23 Å and 4 Ba at 3.66 Å [distorted cuboctahedron]", "Ag2": "3 Ga (1 at 2.66 and 2 at 2.74 Å), 2 Ag at 2.74 Å and 4 Ba at 3.50 Å", "Ga1": "8 Ag (4 at 2.74 and 4 at 3.23 Å) and 4 Ba at 3.66 Å [distorted cuboctahedron]", "Ga2 and Ga3": "8 Ga (4 at 2.68 and 4 at 3.23 Å) and 4 Ba at 3.55 Å [distorted cuboctahedron]", "Ga4": "1 Ag at 2.66 Å, 4 Ga at 2.68 Å and 4 Ba at 3.49 Å"}, "lowest_mixture_of_other_formulas": [{"formula": "BaAgGa3", "space_group": "Cmcm", "share_of_atoms": 0.786, "formation_energy_eV_per_atom": -0.433, "structure_is_by_analogy": true}, {"formula": "BaAg5", "space_group": "P6/mmm", "share_of_atoms": 0.171, "formation_energy_eV_per_atom": -0.164, "structure_is_from": "the Materials Project"}, {"formula": "BaGa2", "space_group": "P6/mmm", "share_of_atoms": 0.043, "formation_energy_eV_per_atom": -0.577, "structure_is_from": "the Materials Project"}], "energy_above_that_mixture_meV_per_atom": 34}, "structure": {"cell": {"a": 4.568, "c": 11.148}, "sites": [["Ba", "2g", 0, 0.5, 0.2563], ["Ag", "1a", 0, 0, 0], ["Ag", "2g", 0, 0.5, 0.8647], ["Ga", "1b", 0.5, 0.5, 0], ["Ga", "1c", 0.5, 0.5, 0.5], ["Ga", "1d", 0, 0, 0.5], ["Ga", "2g", 0, 0.5, 0.6264]], "relaxed_in": "r²SCAN", "before_relaxation": {"source": "a calculated one from the Alexandria database", "space_group": "P-4m2", "cell": {"a": 4.612, "c": 11.324}, "sites": [["Ba", "2g", 0, 0.5, 0.2548], ["Ag", "1a", 0, 0, 0], ["Ag", "2g", 0, 0.5, 0.8627], ["Ga", "1b", 0.5, 0.5, 0], ["Ga", "1c", 0.5, 0.5, 0.5], ["Ga", "1d", 0, 0, 0.5], ["Ga", "2g", 0, 0.5, 0.6267]]}}, "notes_on_the_results": {"notes": ["Another structure of this formula, one from Alexandria in space group Ibam, lies 3 meV per atom below the crystal, which counts as a tie, and has nearly the same volume.", "No lower state came from starting with parallel spins."]}, "run_times": {"relaxation_and_ground_state": ["The learned potential PET-MAD, first guess at the structure, which DFT may not use (10 atoms): 14 s on 4 vCPUs (AMD EPYC).", "r²SCAN single point, 5 runs (10 atoms): from 13 s (36 k-points, spin-polarised) to 50 s (384 k-points) on 4 vCPUs, summing to 2.4 min.", "r²SCAN relaxation (10 atoms, 192 k-points, 4 steps): 11 s on 16 vCPUs (AMD EPYC).", "r²SCAN single point with band energies (10 atoms, 196 k-points, bands at 111 k-points): 14 s on 16 vCPUs (AMD EPYC).", "Together these used 17 vCPU-minutes."]}}